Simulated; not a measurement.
{"formula": "Mg8NiAg2", "space_group": "C2/m", "property": "Bader charges", "method": {"name": "r²SCAN, with Bader's analysis of the density", "program": "our DFT code", "known_error": "In our tests on over 100 crystals, our DFT code's and VASP's mean charges of an element differed by 0.01 e in the median, and by about 0.3 e at most, in perchlorates, where our DFT code's match a calculation with all the electrons."}, "notes": ["A Bader charge is not an oxidation state: in a salt it's usually smaller, and in an alloy it also counts how the atoms share the space.", "Our own script averages the atoms' charges, and gives any maximum of the density on a bond between two like atoms of a non-metal or metalloid to those atoms.", "Electrons between the atoms, as in an electride, count as an atom's unless the density has a maximum there."], "structure": {"cell": {"a": 15.163, "b": 4.673, "c": 6.488, "beta": 112.51}, "sites": [["Mg", "4i", 0.1054, 0, 0.4198], ["Mg", "4i", 0.155, 0, 0.9236], ["Mg", "4i", 0.3146, 0, 0.7554], ["Mg", "4i", 0.4823, 0, 0.2192], ["Ni", "2a", 0, 0, 0], ["Ag", "4i", 0.3176, 0, 0.3233]], "relaxed_in": "r²SCAN", "starting_structure": "a calculated one from the Alexandria database"}, "values": {"mean_charges_e": {"Mg": 1.38, "Ni": -4.49, "Ag": -3.29}, "mean_basin_volumes_Å3": {"Mg": 8.2, "Ni": 52.0, "Ag": 47.5}}, "ground_state": {"method": "r²SCAN", "program": "our DFT code", "energy_above_hull_meV_per_atom": 47, "magnetic_order": "none"}, "run_times": {"this_property": ["Our DFT code, r²SCAN single point with Bader charges (11 atoms, 480 k-points): 29 s on 16 vCPUs (Intel Xeon)."]}}